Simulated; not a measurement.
{"formula": "Ti6C3N2", "space_group": "C2/m", "property": "surface energy and work function", "of": {"face": "(1 3 1)", "termination": "Ti6C3N2, with Ti6C3N2 at 2.14 Å beneath it as cut"}, "method": {"name": "r²SCAN on a slab", "program": "dft", "known_error": "In our r²SCAN tests, work functions were 0.2 eV too low on average and up to 0.7 (37 faces of 16 crystals), and five elements' mean surface energies within 21% of measurement; compounds' are untested."}, "notes": ["The surface stress is rough: in our test on one face of a metal, it went from 0.8 to 1.9 N/m with the mesh and the thickness.", "The slab is bare and stoichiometric. A learned potential (PET-OMat) chose its cut and starting positions, from which r²SCAN relaxed it. A reconstruction may have been missed, and no other thickness was tried."], "values": {"surface_energy_J_per_m2": 1.91, "work_function_eV": 3.5, "tensile_surface_stress_averaged_over_directions_N_per_m": 3.6, "outer_atoms_move_out_from_slab_middle_A": {"Ti": {"least": -0.12, "greatest": -0.01}, "C": 0.04, "N": 0.05}}, "structure": {"cell": {"a": 5.277, "b": 9.104, "c": 5.239, "beta": 109.65}, "sites": [["Ti", "4i", 0.2359, 0, 0.7644], ["Ti", "8j", 0.2379, 0.1766, 0.2466], ["C", "2a", 0, 0, 0], ["C", "4g", 0, 0.3344, 0], ["N", "4h", 0, 0.1669, 0.5]], "relaxed_in": "r²SCAN", "starting_structure": "a guess, made by putting other elements into another crystal's structure, and relaxing or resizing it with learned potentials", "slab": {"atoms": 55, "thickness_A": 10.7, "surface_cell": {"a": 6.77, "b": 8.6, "gamma": 71.8}}}, "ground_state": {"method": "r²SCAN", "program": "dft", "energy_above_hull_meV_per_atom": 0, "magnetic_order": "none"}, "notes_on_the_results": {"notes": ["The cut breaks 43.4 Ti–Ti (2.94 to 3.23 Å), 10.9 Ti–C (2.05 to 2.18 Å) and 7.2 Ti–N (2.11 to 2.15 Å) bonds per nm², for the two new faces together."]}, "run_times": {"this_property": ["The learned potential PET-OMat, first guess at the structure, which DFT may not use (11 atoms): 7 s on 4 vCPUs (Intel Xeon).", "The learned potential PET-OMat, screening and relaxations of candidate slabs, 3 runs (at most 112 atoms): from 51 s (1 face) to 5.3 min (17 faces) on 16 vCPUs, summing to 7.0 min.", "r²SCAN relaxation in a fixed cell, 4 runs (cell with vacuum): from 33 s (55 atoms, 30 k-points, 5 steps) to 80 s (55 atoms, 24 k-points, 5 steps) on 16 vCPUs, summing to 3.3 min.", "r²SCAN single point, 7 runs: from 9 s (11 atoms, 1,694 k-points) to 2.2 min (33 atoms, 121 k-points, cell with vacuum) on 16 vCPUs, summing to 6.3 min.", "Together these used 4.5 vCPU-hours.", "These runs were for 4 cuts of its faces together."]}}